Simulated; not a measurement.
{"material": "amorphous Al₆₀La₃₄Ta₆ oxide", "family": "amorphous high-κ oxides", "design": {"base": "Al", "second": "Ta", "second_percent": 6, "third": "La", "third_percent": 34, "fourth": null, "fourth_percent": 0, "nitrogen": 0}, "nominal_atomic_percent": {"Al": 23.44, "La": 13.28, "O": 60.94, "Ta": 2.34}, "method": "One cell of this glass, which learned potentials quenched from the melt and DFT then relaxed. One cell's values scatter about the glass's. Springs kept the hot anions from pairing. So fast a quench leaves more disorder than a real glass has, and the composition may really crystallise or unmix. VASP then calculated the cells in r²SCAN+rVV10 at one k-point, without spin. A cell counts as relaxed if no force is over 0.15 eV/Å. A learned potential proposes how the ions follow a strain or a field, and directions in which it slides are pinned. That can leave one cell's modulus a fifth too high. The moduli are Voigt's averages, an upper bound. Neighbours are counted within 1.32 times the cation's usual distance to its three nearest anions, and their means are over the cations. The mean bond length averages each kind of bond's median. The formation energy is from the elements' crystals and molecules, whose runs had their own cutoff and k-meshes, with no correction. The electrons' responses are plain r²SCAN's. The spectrum is of independent electrons on a finer mesh, with the empty bands raised by HSE06's shift. Tauc's line is fitted where α is 30,000 to 200,000 per cm, and no gap is given where it ends well below the cells' lowest transitions. The index is at 633 nm, from ε∞ in a finite field, with that spectrum's dispersion.", "check_against_measurements": {"summary": "Against measurements on dense films and bulk glasses of oxides and oxynitrides, this method's mean error, and its root-mean-square error in a change, were: density 1% low and 5% (45 cases); Young's modulus 18% low and 21% (29 cases); index 1% high and 3% (34 cases); dielectric constant κ 3% low and 37% (76 cases); Tauc gap 13% low and 23% (31 cases, and 1 with no value). Over amorphous materials of all sorts, they were 1% high and 2% for 50 bond lengths, and 1% high and 13% for 53 coordination numbers. No formation energy or thermal conductivity was compared.", "properties": {"density": {"bar": "met", "least_change_taken_as_resolved": "12%"}, "Young's modulus": {"bar": "missed, with an error in a change of 21% (23% among films), against a bar of 11% and 64% for predicting no change", "least_change_taken_as_resolved": "26%"}, "refractive index": {"bar": "missed, with an error in a change of 4.1% among films, against a bar of 3.5% and 19% for predicting no change", "least_change_taken_as_resolved": "7%"}, "dielectric constant κ": {"bar": "missed, with an error in a change of 37% (45% among films), against a bar of 15% and 90% for predicting no change", "least_change_taken_as_resolved": "57%"}, "Tauc gap": {"bar": "missed, with an error in a change of 23%, against a bar of 9% and 39% for predicting no change", "least_change_taken_as_resolved": "26%"}, "mean bond length": {"bar": "missed, with an error in a change of 2.7% among films, against a bar of 2% and 22% for predicting no change", "least_change_taken_as_resolved": "4%"}, "mean coordination number": {"bar": "missed, with an error in a change of 13% (15% among films), against a bar of 10% and 69% for predicting no change", "least_change_taken_as_resolved": "17%"}}}, "known_limit": "In the comparison with measurements, five of nine films with much La or Zr had a calculated κ of 1.6 to 1.8 times the measured one, though two of LaLuO₃ had a third too little. So a rise in κ that comes from adding either may not be real.", "atoms_in_the_cell": {"Al": 23, "La": 13, "O": 59, "Ta": 2}, "density_g_per_cm3": 4.876, "youngs_modulus_gpa": 105.248, "mean_coordination": 5.421, "mean_bond_length_angstrom": 2.126, "formation_energy_ev_per_atom": -3.42, "static_dielectric_constant": 16.588, "refractive_index": 1.867, "tauc_gap_ev": 5.74, "bulk_modulus_gpa": 96.332, "shear_modulus_gpa": 39.93, "electronic_dielectric_constant": 3.407, "hse06_gap_between_levels_at_gamma_ev": 5.435, "failures": [], "structure_from_the_learned_potential": {"cubic_cell_side_angstrom": 10.845, "positions_angstrom": {"Al": [[5.492, 3.559, 5.286], [10.019, 10.601, 4.112], [9.619, 2.963, 0.97], [8.554, 7.995, 3.623], [10.231, 7.755, 5.968], [9.591, 5.009, 4.202], [4.364, 10.791, 2.131], [8.449, 0.893, 9.257], [1.675, 6.14, 6.906], [1.6, 0.687, 5.502], [10.566, 10.144, 7.404], [8.225, 5.359, 1.772], [1.78, 7.332, 9.926], [9.851, 5.347, 10.33], [7.802, 2.635, 6.936], [1.372, 0.907, 1.668], [9.834, 5.074, 7.377], [3.693, 5.902, 4.578], [0.24, 2.726, 3.607], [4.113, 8.607, 0.096], [1.789, 10.178, 9.847], [3.49, 1.906, 7.164], [2.433, 3.604, 4.945]], "La": [[7.75, 10.731, 1.264], [7.136, 4.312, 9.26], [1.968, 8.732, 3.609], [3.483, 9.055, 7.172], [1.558, 5.254, 1.92], [6.254, 10.278, 5.402], [5.502, 7.522, 2.574], [0.568, 2.383, 8.896], [5.149, 1.101, 9.598], [3.793, 4.882, 9.483], [7.41, 8.273, 9.248], [4.922, 3.389, 1.879], [6.337, 6.599, 6.291]], "O": [[9.07, 5.839, 8.786], [5.502, 0.823, 1.083], [3.147, 4.29, 3.497], [7.188, 10.583, 9.719], [9.317, 9.264, 10.482], [3.124, 4.314, 0.676], [9.24, 3.449, 7.511], [5.333, 5.199, 4.655], [7.615, 1.321, 5.831], [1.772, 1.666, 6.934], [9.928, 1.628, 4.238], [0.685, 4.926, 7.689], [6.106, 8.75, 7.27], [8.946, 6.605, 0.559], [6.501, 3.844, 6.712], [4.199, 7.402, 5.55], [7.024, 8.115, 4.462], [6.45, 5.421, 1.836], [2.371, 6.98, 8.307], [9.552, 6.053, 5.879], [5.853, 8.407, 0.299], [3.291, 7.051, 10.767], [1.116, 7.489, 5.91], [0.461, 10.563, 2.775], [9.879, 8.697, 4.504], [2.77, 10.254, 5.258], [0.095, 10.623, 5.696], [8.466, 4.268, 0.27], [3.928, 2.883, 5.77], [5.425, 3.382, 10.413], [8.165, 2.19, 2.1], [10.825, 3.869, 10.581], [9.698, 4.351, 2.381], [8.633, 6.274, 3.361], [1.673, 2.076, 4.407], [1.314, 10.016, 8.172], [9.207, 1.576, 10.678], [0.468, 4.346, 4.321], [1.408, 0.77, 10.717], [3.545, 9.756, 9.707], [0.487, 7.495, 2.25], [0.379, 2.374, 1.893], [5.871, 6.145, 8.656], [2.684, 5.154, 5.877], [5.414, 10.032, 3.316], [3.365, 2.691, 8.718], [4.528, 0.499, 7.292], [6.064, 2.494, 3.978], [3.263, 6.818, 3.111], [3.034, 1.056, 2.2], [1.097, 8.794, 10.657], [9.776, 0.635, 8.174], [3.596, 9.244, 1.652], [8.225, 10.814, 3.726], [8.802, 8.709, 2.053], [7.263, 1.998, 8.515], [8.453, 3.736, 4.717], [9.62, 8.655, 7.325], [0.401, 6.459, 10.569]], "Ta": [[10.205, 8.068, 0.781], [8.0, 2.053, 3.98]]}}, "structure_relaxed_by_dft": {"cubic_cell_side_angstrom": 10.832, "positions_angstrom": {"Al": [[5.475, 3.552, 5.273], [10.01, 10.58, 4.098], [9.61, 2.967, 0.976], [8.544, 7.983, 3.617], [10.219, 7.748, 5.957], [9.583, 5.002, 4.19], [4.355, 10.788, 2.139], [8.453, 0.891, 9.242], [1.678, 6.132, 6.904], [1.598, 0.682, 5.499], [10.552, 10.13, 7.394], [8.214, 5.359, 1.769], [1.773, 7.335, 9.918], [9.83, 5.359, 10.319], [7.806, 2.621, 6.914], [1.365, 0.913, 1.655], [9.822, 5.074, 7.364], [3.684, 5.887, 4.57], [0.233, 2.718, 3.61], [4.101, 8.602, 0.109], [1.781, 10.172, 9.838], [3.488, 1.915, 7.156], [2.409, 3.605, 4.935]], "La": [[7.734, 10.72, 1.25], [7.15, 4.281, 9.237], [1.964, 8.718, 3.595], [3.473, 9.045, 7.166], [1.551, 5.227, 1.908], [6.235, 10.262, 5.4], [5.497, 7.505, 2.577], [0.566, 2.396, 8.898], [5.149, 1.105, 9.579], [3.816, 4.907, 9.469], [7.391, 8.251, 9.261], [4.919, 3.375, 1.862], [6.324, 6.588, 6.279]], "O": [[9.051, 5.845, 8.767], [5.495, 0.819, 1.084], [3.146, 4.292, 3.496], [7.186, 10.576, 9.706], [9.315, 9.263, 10.46], [3.135, 4.311, 0.671], [9.223, 3.453, 7.513], [5.327, 5.192, 4.64], [7.618, 1.297, 5.828], [1.775, 1.636, 6.944], [9.917, 1.611, 4.232], [0.684, 4.921, 7.686], [6.102, 8.729, 7.281], [8.929, 6.604, 0.556], [6.498, 3.826, 6.685], [4.188, 7.384, 5.559], [7.013, 8.102, 4.455], [6.435, 5.418, 1.839], [2.382, 6.963, 8.306], [9.528, 6.048, 5.868], [5.847, 8.409, 0.311], [3.278, 7.047, 10.768], [1.117, 7.481, 5.913], [0.449, 10.542, 2.738], [9.868, 8.686, 4.492], [2.765, 10.232, 5.253], [0.093, 10.605, 5.685], [8.457, 4.271, 0.271], [3.911, 2.883, 5.756], [5.44, 3.365, 10.397], [8.156, 2.188, 2.086], [10.821, 3.893, 10.584], [9.69, 4.35, 2.375], [8.618, 6.265, 3.355], [1.663, 2.069, 4.41], [1.304, 9.968, 8.17], [9.212, 1.589, 10.654], [0.476, 4.338, 4.32], [1.4, 0.788, 10.691], [3.537, 9.746, 9.703], [0.472, 7.462, 2.26], [0.373, 2.375, 1.895], [5.868, 6.115, 8.64], [2.676, 5.147, 5.87], [5.407, 10.026, 3.316], [3.371, 2.717, 8.7], [4.528, 0.504, 7.284], [6.052, 2.474, 3.982], [3.259, 6.815, 3.113], [3.025, 1.067, 2.194], [1.11, 8.796, 10.68], [9.775, 0.648, 8.152], [3.583, 9.238, 1.663], [8.219, 10.796, 3.709], [8.776, 8.697, 2.048], [7.261, 1.987, 8.495], [8.469, 3.711, 4.714], [9.595, 8.652, 7.308], [0.382, 6.48, 10.54]], "Ta": [[10.199, 8.067, 0.784], [7.989, 2.03, 3.969]]}}, "run_times": ["melt and quench on the learned potential PET-MAD-S 1.6 (with VASP's single points, to correct its pressure), 6 runs (97 to 103 atoms): 4,574 to 7,200 s each on 4 vCPUs (AMD EPYC).", "r²SCAN+rVV10 relaxation in VASP, 6 runs (97 to 103 atoms): 240 to 1,425 s each on 16 vCPUs (AMD EPYC, Intel Xeon).", "r²SCAN response to a field in VASP, 4 runs (97 to 98 atoms): 1,401 to 4,226 s each on 16 vCPUs (AMD EPYC, Intel Xeon).", "r²SCAN+rVV10 force constants in VASP, 4 runs (97 to 98 atoms): 694 to 1,811 s each on 16 vCPUs (AMD EPYC).", "r²SCAN+rVV10 elastic constants in VASP, 6 runs (97 to 103 atoms): 950 to 2,635 s each on 16 vCPUs (AMD EPYC, Intel Xeon).", "HSE06 levels in VASP, 4 runs (97 to 98 atoms): 152 to 279 s each on 16 vCPUs (AMD EPYC, Intel Xeon).", "r²SCAN optical spectrum in VASP, 4 runs (97 to 98 atoms): 542 to 1,308 s each on 16 vCPUs (AMD EPYC, Intel Xeon)."]}